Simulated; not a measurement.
{"conductor": "NiSi (MnP type)", "space_group": "Pnma", "grain_boundary": "asymmetric 78° boundary (5 1 3)/(-5 2 1)", "series": ["Asymmetric high-angle grain boundaries in NiSi (MnP type)"], "method_of_the_energies": "Plane-wave PAW DFT in our DFT code, at 0 K, without vibrations or spin–orbit coupling. The periodic cell has 284 atoms, and two boundaries about 15 Å apart, which an inversion makes alike. r²SCAN relaxed its atoms (to 0.015 eV/Å, on a coarser mesh, and without the program's test for saddles) and its third vector. The energies are single points on a mesh of 20 k-points in the whole zone, in a single layer along the normal, with a Gaussian smearing of 0.15 eV extrapolated to none, and with the search for lower electronic states on. Those in PBEsol and RPBE are on r²SCAN's structures, scaled evenly to each method's own bulk volume. The plane waves fade out smoothly around 480 eV in r²SCAN, 450 eV in PBEsol and 450 eV in RPBE. The boundary's energy is the excess over the perfect crystal, strained as each grain is, on the same k-points in the plane, so that much of their error cancels.", "method_of_the_resistance": "Landauer transmission at zero bias between two semi-infinite perfect crystals, from plane-wave PAW DFT in our DFT code, in r²SCAN, PBEsol and LAK (the meta-GGA of Lebeda, Aschebrock and Kümmel), all on one structure. The junction's potential comes from a slab of 420 atoms, with about 15 Å or more of each crystal, k-points that span 38 Å or more, a Gaussian smearing of 0.1 eV and no search for lower electronic states. Each crystal's potential comes from a bulk run of its own. The plane waves fade out smoothly around 480 eV in r²SCAN, 360 eV in PBEsol and 570 eV in LAK. The conductance per area, G, is averaged over the electrons' energies at 300 K, with the atoms at rest, and is summed over 52 inequivalent k-points in r²SCAN, on a fixed mesh of 10×10. With G₁ and G₂ the perfect crystals' ballistic conductances, the specific resistance is 1/G − (1/G₁ + 1/G₂)/2, a formula that takes the arriving electrons' directions to be randomised. 1 fΩ m² is 10⁻¹⁵ Ω m². The junction is one boundary of the periodic cell, cut midway to the next on each side, and not relaxed again. The program's second, refined self-consistent run was left out.", "structure_found_by": "Learned potentials only proposed the structures. 4 independent searches, and one more from their best, made 7,965 trials on the learned PET-MAD-XS, many with annealing, that varied the grains' slide and the boundary's number of atoms, and exchanged unlike atoms, at the crystal's own composition. The learned PET-MAD ranked the best, and another learned potential annealed the lowest again. r²SCAN relaxed 22 candidates, and this is the lowest that ended soundly, as the relaxation's mesh ranked them. No larger repeat was tried, and the search kept the boundary to a layer about 10 Å thick.", "tests": "These tests began from our usual meshes, which have a single layer of k-points along the normal. We tested one randomly drawn high-angle boundary in each of nine conductors, in r²SCAN. Grains about 1.7 times as thick changed the energy by at most 3%. Outside MoSi2, they changed the resistance by 4% in Cu and by under 2% in the rest. In six, 18 Å of each crystal in place of 11, and a finer sum over k-points, each changed the resistance by under 1%. MoSi2's changed by 7% with a longer slab and by 2% with a finer sum. Searches twice as long, from other seeds, changed the energy by at most 1.9% for eight boundaries in elemental metals and eight in compounds, but two of their resistances by 5 and 9%. For one boundary each in CoAl, RhAl, IrAl, NiSi and NiSi2, 22 Å of each crystal in place of 15 changed the resistance by at most 0.4%, though a crystal's potential had strayed by up to 0.5 eV. On 15 ordered grain boundaries in 11 conductors, 25 Å of each crystal in the slab changed the resistance by at most 0.5%. As a second code, SIESTA with TBtrans repeated 21 of our smaller general boundaries and faults in PBEsol, on the same structures and by the same formula. Of those, 9 had guests, and all were drawn at random. Our DFT code's whole resistance differed from SIESTA's by a median 0.9%, and by at most 19%.", "lab_check": "We found no usable measurement of the resistance of a boundary or fault in such a compound. On elemental metals' clean boundaries this method missed its lab check, as in earlier studies, since real polycrystals resisted up to several times as much. These energies haven't been compared with measurements.", "geometry": {"chosen": "At random, from the boundaries with unlike planes on the two sides that fit a small periodic cell, are turned by over 15° and lie over 10° from a symmetric one. It stands for a general boundary, but isn't a draw from a real film's.", "lower grain": {"plane": "(5 1 3)", "along_x": "[1 -2 -1]"}, "upper grain": {"plane": "(-5 2 1)", "along_x": "[-1 -2 -1]"}, "disorientation_deg": 78, "that_smallest_equivalent_rotation's_axis_from_the_boundary's_normal_deg": 32, "largest_strain_of_either_grain_in_the_plane_percent": 0.91, "r²SCAN_lattice_constants_A": [5.111, 3.345, 5.569]}, "doubts": ["Some of these results are doubtful; see the notes after them."], "energy_J_m2": {"r²SCAN": 0.98, "PBEsol": 1.0, "RPBE": 0.87}, "resistance": {"r²SCAN": {"specific_resistance_fOhm_m2": 1.58, "conductance_per_fOhm_m2": 0.3117, "perfect_crystal's_ballistic_conductance_per_fOhm_m2": {"lower grain": 0.621, "upper grain": 0.608}, "percent_of_channels_reflected": {"lower grain": 49.8, "upper grain": 48.7}, "percent_that_must_reflect_for_want_of_a_channel_at_the_same_wavevector_of_this_cell": {"lower grain": 9.0, "upper grain": 7.0}, "change_in_the_resistance_on_every_other_k_point_percent": 0.0}, "PBEsol": {"specific_resistance_fOhm_m2": 1.5, "conductance_per_fOhm_m2": 0.3222, "perfect_crystal's_ballistic_conductance_per_fOhm_m2": {"lower grain": 0.63, "upper grain": 0.614}, "percent_of_channels_reflected": {"lower grain": 48.8, "upper grain": 47.6}, "percent_that_must_reflect_for_want_of_a_channel_at_the_same_wavevector_of_this_cell": {"lower grain": 9.0, "upper grain": 6.0}, "change_in_the_resistance_on_every_other_k_point_percent": -0.3}, "LAK": {"specific_resistance_fOhm_m2": 1.66, "conductance_per_fOhm_m2": 0.3025, "perfect_crystal's_ballistic_conductance_per_fOhm_m2": {"lower grain": 0.613, "upper grain": 0.601}, "percent_of_channels_reflected": {"lower grain": 50.7, "upper grain": 49.7}, "percent_that_must_reflect_for_want_of_a_channel_at_the_same_wavevector_of_this_cell": {"lower grain": 9.0, "upper grain": 7.0}, "change_in_the_resistance_on_every_other_k_point_percent": -0.3}}, "its_range_across_methods_as_percent_of_their_mean": 10.3, "resistivity_that_one_such_boundary_across_a_line_every_10_nm_would_add_uOhm_cm": {"r²SCAN": 15.8, "PBEsol": 15.0, "LAK": 16.6}, "resistance_over_that_of_a_wall_that_scatters_every_electron_at_random": {"r²SCAN": 0.97, "PBEsol": 0.93, "LAK": 1.0}, "copper_by_the_same_methods": {"of": "the mean of six asymmetric high-angle grain boundaries", "specific_resistance_fOhm_m2": {"r²SCAN": 0.185, "PBEsol": 0.184, "LAK": 0.19}, "this_one's_over_that": {"r²SCAN": 8.5, "PBEsol": 8.2, "LAK": 8.7}}, "another_form_of_this_boundary": {"about": "In r²SCAN, the next form, as the relaxation's mesh ranked them.", "energy_J_m2": 1.05, "specific_resistance_fOhm_m2": 1.44}, "the_boundary": {"about": "In r²SCAN, against the perfect crystal with as many atoms. An atom is disturbed if its dozen or so nearest neighbours lie, as a root mean square, over 0.23 Å from their places on either side, where one of the wrong element counts as missing.", "repeat's_area_A2": 110.3, "excess_volume_A3_per_A2": 0.14, "disturbed_atoms_per_nm2": 49.0, "thickness_of_their_layer_A": 6.9, "change_in_pairs_within_2.52_A_per_nm2": {"Si–Si": 5.4, "Si–Ni": -7.3, "Ni–Ni": 0.9}, "shortest_distances_A": {"Si–Si": {"here": 2.44, "in_the_bulk": 2.65}, "Si–Ni": {"here": 2.17, "in_the_bulk": 2.26}, "Ni–Ni": {"here": 2.41, "in_the_bulk": 2.64}}, "roomiest_hole's_distance_to_its_atoms_A": {"here": 2.19, "in_the_bulk": 1.93}}, "structure": {"repeat_in_the_plane_A": [[10.0937, 0.0, 0.0], [-3.7528, 10.9248, 0.0]], "lower_crystal": {"fills_the_heights_below_A": 0.0, "vectors_A": [[10.0937, 0.0, 0.0], [-3.7528, 10.9248, 0.0], [-2.2572, 2.359, 0.8623]], "atoms_A": [["Ni", -4.269, 4.898, -1.418], ["Ni", -2.65, 8.422, -0.194], ["Ni", -1.741, 8.386, 2.28], ["Ni", -3.36, 4.862, 1.056], ["Si", -2.013, 7.366, -2.244], ["Si", -4.284, 6.746, 0.099], ["Si", -3.997, 5.918, 3.106], ["Si", -1.726, 6.538, 0.764]]}, "atoms_between_A": [["Ni", 9.066, 2.512, 0.143], ["Si", 5.762, 6.718, 0.159], ["Si", 5.112, 3.529, 0.274], ["Ni", 1.25, 9.603, 0.366], ["Ni", 2.819, 3.681, 0.463], ["Si", -1.048, 9.715, 0.59], ["Ni", 5.191, 10.775, 0.682], ["Si", -1.742, 6.546, 0.801], ["Si", 3.487, 9.122, 1.02], ["Ni", 6.763, 4.85, 1.051], ["Ni", 2.85, 1.021, 1.119], ["Si", 2.754, 5.879, 1.272], ["Si", 0.549, 1.193, 1.367], ["Ni", 6.773, 2.199, 1.43], ["Ni", 0.482, 6.031, 1.476], ["Si", 6.061, 8.893, 1.691], ["Si", 5.121, 0.566, 1.752], ["Ni", 0.618, 3.426, 1.964], ["Ni", 4.419, 7.249, 1.983], ["Si", 0.471, 8.245, 2.181], ["Si", 8.439, 3.566, 2.202], ["Ni", 4.448, 4.625, 2.323], ["Ni", -1.801, 8.35, 2.41], ["Si", 7.597, 0.269, 2.496], ["Si", 2.905, 2.88, 2.537], ["Ni", 2.135, 9.629, 2.883], ["Si", -1.676, 10.567, 2.911], ["Ni", -1.707, 5.745, 2.931], ["Si", 6.1, 5.958, 3.124], ["Si", 5.428, 2.754, 3.168], ["Ni", 6.118, 10.745, 3.172], ["Ni", 2.04, 6.992, 3.359], ["Ni", 3.8, 0.98, 3.531], ["Si", 0.517, 5.235, 3.614], ["Si", -0.128, 2.032, 3.733], ["Ni", 7.701, 2.137, 3.824], ["Ni", 6.028, 8.176, 3.834], ["Si", 3.738, 8.35, 4.081], ["Si", 3.099, 5.11, 4.138], ["Ni", -0.184, 9.26, 4.29], ["Ni", 1.598, 3.306, 4.302], ["Si", -1.838, 7.561, 4.583], ["Si", 7.604, 4.299, 4.62], ["Ni", 3.784, 10.569, 4.724], ["Ni", 5.31, 4.511, 4.808], ["Ni", 1.504, 0.681, 4.884], ["Si", 1.434, 10.64, 4.986], ["Ni", 5.492, 1.922, 5.174], ["Si", 3.295, 2.26, 5.404], ["Si", 6.061, 10.105, 5.416], ["Ni", -0.85, 5.694, 5.439], ["Si", 0.772, 7.4, 5.482], ["Si", 5.276, 6.728, 5.49], ["Ni", 3.03, 6.908, 5.729], ["Si", 7.681, 1.639, 6.01], ["Si", -1.588, 9.666, 6.104], ["Si", 0.547, 3.979, 6.117], ["Ni", 2.913, 4.41, 6.291], ["Ni", 6.84, 8.1, 6.364], ["Si", 2.979, 9.152, 6.523], ["Ni", 6.881, 5.495, 6.557], ["Ni", 8.439, 3.664, 6.74], ["Si", 6.101, 3.309, 6.828], ["Ni", 0.618, 9.383, 6.844], ["Si", 1.906, 1.061, 7.028], ["Ni", 6.03, 0.36, 7.089], ["Ni", 4.751, 10.784, 7.249], ["Ni", 1.124, 5.865, 7.338], ["Si", -0.635, 1.924, 7.674], ["Si", -1.187, 5.719, 7.742], ["Si", 3.528, 2.849, 7.799], ["Si", 3.437, 6.163, 7.826], ["Ni", 4.505, 8.262, 7.911], ["Ni", 1.28, 3.012, 8.09], ["Si", 6.418, 9.569, 8.2], ["Si", 6.112, 6.697, 8.312], ["Ni", 5.081, 4.612, 8.333], ["Ni", -1.504, 10.188, 8.336], ["Si", 0.391, 7.757, 8.46], ["Si", 4.36, 0.037, 8.622], ["Ni", -1.878, 7.6, 8.838], ["Ni", 5.296, 2.116, 8.897], ["Ni", 2.252, 9.284, 8.924], ["Si", 7.011, 0.468, 9.138], ["Ni", -0.963, 3.806, 9.204], ["Si", 6.884, 3.756, 9.459], ["Si", 1.311, 1.123, 9.468], ["Si", 1.252, 4.641, 9.578], ["Ni", 2.132, 6.714, 9.65], ["Ni", 9.121, 1.118, 9.738], ["Ni", 2.892, 2.867, 10.058], ["Ni", 6.106, 8.247, 10.066], ["Si", 3.77, 5.007, 10.135], ["Si", 3.843, 8.302, 10.192], ["Si", -1.724, 5.783, 10.235], ["Si", -1.702, 9.094, 10.481], ["Ni", 6.084, 5.679, 10.521], ["Ni", 3.038, 0.237, 10.6], ["Ni", -0.075, 7.457, 10.82], ["Si", 0.938, 9.529, 10.863], ["Ni", 6.908, 1.966, 10.897], ["Si", 5.429, 10.213, 11.059], ["Si", 4.624, 1.928, 11.154], ["Ni", 3.136, 10.28, 11.28], ["Si", -0.944, 2.714, 11.312], ["Ni", -0.042, 4.839, 11.445], ["Ni", 0.68, 1.02, 11.712], ["Ni", 3.882, 6.559, 11.743], ["Si", 1.57, 3.167, 11.872], ["Si", 6.128, 3.924, 11.991], ["Si", 1.597, 6.491, 11.995], ["Si", 6.138, 7.235, 12.179], ["Ni", 3.838, 3.892, 12.24], ["Ni", -3.023, 9.352, 12.326], ["Ni", 7.763, 5.598, 12.546], ["Ni", 4.67, 0.139, 12.593], ["Si", -1.38, 7.705, 12.687], ["Si", 3.15, 8.52, 12.791], ["Si", 2.38, 0.088, 12.88], ["Si", 6.899, 0.859, 13.001], ["Ni", 0.872, 8.447, 13.065], ["Ni", 7.808, 2.981, 13.16], ["Ni", 4.785, 10.149, 13.39], ["Ni", 1.628, 4.718, 13.5], ["Si", 9.444, 1.331, 13.554], ["Si", 3.894, 2.099, 13.689], ["Si", -0.661, 4.656, 13.736], ["Si", 3.868, 5.447, 13.882], ["Ni", 1.604, 2.058, 13.961], ["Ni", 4.804, 7.544, 14.013], ["Ni", 5.496, 3.775, 14.284], ["Ni", -1.351, 9.249, 14.35], ["Si", 6.437, 5.884, 14.407], ["Si", 0.883, 6.684, 14.554], ["Si", 6.446, 9.2, 14.603], ["Si", 0.896, 9.974, 14.726], ["Ni", -1.405, 6.616, 14.812], ["Ni", 5.567, 1.155, 14.878], ["Ni", 2.525, 8.328, 15.122], ["Ni", -0.62, 2.879, 15.203], ["Si", 3.456, 10.434, 15.255], ["Si", 1.645, 0.285, 15.421], ["Si", 7.182, 2.833, 15.453]], "upper_crystal": {"fills_the_heights_above_A": 15.531, "vectors_A": [[-10.0937, 0.0, 0.0], [3.7528, -10.9248, 0.0], [-3.0047, 4.5499, 0.8617]], "atoms_A": [["Ni", 8.094, 4.678, 18.58], ["Ni", 7.223, 1.054, 16.927], ["Ni", 5.564, 1.165, 14.88], ["Ni", 6.436, 4.788, 16.533], ["Si", 9.467, 1.783, 17.327], ["Si", 6.467, 3.015, 18.002], ["Si", 4.191, 4.06, 16.133], ["Si", 7.191, 2.827, 15.458]]}}, "notes_on_the_results": {"doubts": ["In PBEsol: a crystal's potential in the slab strays from its bulk's by over 0.15 eV somewhere, so the slab may be too short."]}, "run_times": ["r²SCAN relaxation of the bulk, in our DFT code (8 atoms): 39 s on 16 vCPUs (AMD EPYC).", "r²SCAN relaxation of the two strained crystals, in our DFT code (8 atoms): 304 s on 16 vCPUs (AMD EPYC).", "search for the boundary's low forms, on the learned potentials PET-MAD-XS and PET-MAD, 5 runs: 7,016 to 7,067 s each on 32 vCPUs (AMD EPYC, Intel Xeon).", "anneals by molecular dynamics, and relaxations with a learned potential, and not DFT, 3 runs (284 to 292 atoms): 328 to 415 s each on one shared H100.", "r²SCAN relaxation of a form of the boundary, in our DFT code, 22 runs (276 to 296 atoms): 15 to 32 s each on one H100.", "r²SCAN single points of the grains' perfect crystals, in our DFT code, 2 runs (8 atoms): 6 to 16 s each on one H200.", "r²SCAN single point of the bicrystal, in our DFT code, 2 runs (284 atoms): 63 to 87 s each on one H100.", "PBEsol relaxation of the bulk, in our DFT code (8 atoms): 23 s on 16 vCPUs (AMD EPYC).", "PBEsol single point of the bicrystal, in our DFT code (284 atoms): 34 s on one H100.", "PBEsol single points of the grains' perfect crystals, in our DFT code (8 atoms): 13 s on one H100.", "RPBE relaxation of the bulk, in our DFT code (8 atoms): 23 s on 16 vCPUs (AMD EPYC).", "RPBE single point of the bicrystal, in our DFT code (284 atoms): 38 s on one H100.", "RPBE single points of the grains' perfect crystals, in our DFT code (8 atoms): 12 s on one H100.", "r²SCAN transmission in our DFT code, 2 runs (420 atoms): 212 to 232 s each on one H100.", "PBEsol transmission in our DFT code (420 atoms): 167 s on one H100.", "LAK transmission in our DFT code (420 atoms): 273 s on one H100."]}